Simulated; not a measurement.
{"formula": "C8H14Cu2N6O5", "space_group": "C2/c", "property": "relaxed structure and formation energy", "method": {"name": "r²SCAN+rVV10", "program": "dft", "known_error": "On molecular and organic crystals with hydrogen in our tests, none with a Hubbard U, it put 14 formation energies 0.1 eV per atom below their measured enthalpies, and made volumes 5% too small, on average. Its competing phases and elements may have used any of our builds. Put on one zero, their energies agreed within 0.13 meV per atom in nine of ten, but about one magnetic run in fifty ended in another state."}, "notes": ["The hull is built from a list of measured and predicted phases of these elements, in the same method. Most of those were relaxed by a learned potential and then loosely by DFT, which in a few left the potential's cell as it was.", "In our tests the cohesive energies of 22 transition metals missed by 0.4 eV per atom on average, and a compound carries its elements' errors in proportion.", "The formation energy leaves out zero-point energy, which matters with so much hydrogen, and in our tests those of compounds rich in N–H bonds lay 0.06 to 0.19 eV per atom below their measured enthalpies.", "The cohesive energy is relative to free atoms, and not to free molecules.", "An organic compound can lie far above the hull and still keep, since its bonds change only over high barriers.", "The groups are judged by their atoms' distances, and leave out bonds to metals.", "A label such as C1 counts that element's sites, in the structure's order.", "The formation energy is relative to fcc Cu, graphite, O₂ molecules, N₂ molecules and H₂ molecules.", "Our list of phases has no other structure of this formula, so none was compared.", "r²SCAN binds monovalent Cu in oxides too weakly against divalent Cu and the metal, by about 0.1 eV for each Cu atom in our test against measurement. So it makes Cu₂O unstable against CuO and Cu, though the real one is stable.", "Its gap is called direct or indirect in the zone of the magnetic cell, which is twice as large as the crystal's primitive cell and folds its bands.", "Without a U, the gap in r²SCAN+rVV10 of a compound with moments on an open d shell can be several times too narrow.", "r²SCAN+rVV10 can choose the wrong magnetic order, or give one to a crystal that really has none."], "caution": "Some of these results are doubtful; see the notes after them.", "values": {"formation_energy_eV_per_atom": -0.39, "energy_above_hull_meV_per_atom": 168, "cohesive_energy_eV_per_atom": 4.55, "band_gap_eV": 1.74, "gap_is_direct": false, "least_direct_gap_eV": 1.76, "density_g_per_cm3": 2.16, "volume_Å3_per_atom": 8.8, "magnetic_order": "antiferromagnetic", "kind_of_order_is_decided_in_this_method": true, "net_moment_μB_per_formula_unit": 0.0, "covalent_groups_of_non_metals_per_formula_unit": {"C6H12N4O2": 1, "CNO": 2, "H2O": 1}, "dimensions_of_bonding": 0, "is_polar": false, "nearest_neighbours_Å": {"O–H": 0.97, "N–H": 1.02, "C–H": 1.09, "C–N": 1.19, "C–O": 1.19, "Cu–N": 1.89}, "neighbours": {"Cu": "4 N (3 at 1.89 to 2.01 and 1 at 2.59 Å) and 1 O at 2.06 Å [distorted CuN₄O square pyramid]", "C1 and C3": "2 H at 1.09 to 1.10 Å (108 to 109° apart), 1 N at 1.44 to 1.48 Å and 1 C at 1.53 Å (N–C–C 107 to 108°)", "C2": "1 N at 1.19 Å and 1 O at 1.19 Å (N–C–O 176°)", "C4": "1 O at 1.28 Å, 1 N at 1.30 Å (O–C–N 129°) and 1 C at 1.51 Å", "O1": "2 H at 0.97 Å (109° apart)", "O2": "1 C at 1.28 Å and 1 Cu at 2.06 Å (C–O–Cu 108°)", "O3": "1 C at 1.19 Å", "N1": "2 H at 1.02 Å (107° apart), 1 C at 1.48 Å and 1 Cu at 2.01 Å (C–N–Cu 109°)", "N2": "1 C at 1.19 Å and 2 Cu at 1.89 and 2.59 Å", "N3": "2 C at 1.30 and 1.44 Å (126° apart) and 1 Cu at 1.91 Å", "H1 and H3": "1 N at 1.02 Å, facing 1 O at 2.05 to 2.11 Å (N–H···O 136 to 156°)", "H2": "1 O at 0.97 Å, facing 1 O at 1.93 Å (O–H···O 156°)", "H4, H5, H6 and H7": "1 C at 1.09 to 1.10 Å"}, "shortest_distances_of_other_pairs_Å": {"Cu–C": 2.74, "Cu–Cu": 3.2}, "lowest_mixture_of_other_formulas": [{"formula": "NH4CH2O2N", "space_group": "Ibam", "share_of_atoms": 0.668, "formation_energy_eV_per_atom": -0.731, "structure_is_from": "the Materials Project"}, {"formula": "C", "share_of_atoms": 0.161}, {"formula": "NH4HCO3", "space_group": "Pccn", "share_of_atoms": 0.071, "formation_energy_eV_per_atom": -0.965, "structure_is_from": "the Materials Project"}, {"formula": "Cu", "share_of_atoms": 0.057}, {"formula": "N2", "space_group": "P4_2/mnm", "share_of_atoms": 0.043, "formation_energy_eV_per_atom": -0.047, "structure_is_from": "the Materials Project"}], "energy_above_that_mixture_meV_per_atom": 168}, "structure": {"cell": {"a": 12.894, "b": 6.255, "c": 16.031, "beta": 107.61}, "sites": [["Cu", "8f", 0.0522, 0.2342, 0.0154], ["C", "8f", 0.1077, 0.4054, 0.1888], ["C", "8f", 0.1845, 0.1937, 0.5769], ["C", "8f", 0.2141, 0.3215, 0.1781], ["C", "8f", 0.2271, 0.2295, 0.9514], ["O", "4e", 0, 0.9338, 0.25], ["O", "8f", 0.1239, 0.2241, 0.9167], ["O", "8f", 0.219, 0.2855, 0.399], ["N", "8f", 0.0164, 0.2891, 0.1273], ["N", "8f", 0.0888, 0.164, 0.5572], ["N", "8f", 0.1971, 0.2961, 0.0854], ["H", "8f", 0.0067, 0.144, 0.1533], ["H", "8f", 0.0415, 0.1566, 0.7979], ["H", "8f", 0.0554, 0.3683, 0.3839], ["H", "8f", 0.0979, 0.4256, 0.6716], ["H", "8f", 0.1075, 0.3849, 0.2564], ["H", "8f", 0.2175, 0.0721, 0.7921], ["H", "8f", 0.2333, 0.1651, 0.2098]], "relaxed_in": "r²SCAN+rVV10", "before_relaxation": {"source": "a measured one from the Crystallography Open Database", "space_group": "C2/c", "cell": {"a": 12.878, "b": 6.897, "c": 16.117, "beta": 107.67}, "sites": [["Cu", "8f", 0.0533, 0.2153, 0.0154], ["C", "8f", 0.0999, 0.4081, 0.1799], ["C", "8f", 0.1835, 0.1669, 0.58], ["C", "8f", 0.2112, 0.3462, 0.1742], ["C", "8f", 0.2281, 0.2205, 0.9522], ["O", "4e", 0, 0.9481, 0.25], ["O", "8f", 0.1256, 0.1946, 0.9195], ["O", "8f", 0.2198, 0.3221, 0.3937], ["N", "8f", 0.0166, 0.2741, 0.1259], ["N", "8f", 0.0897, 0.1484, 0.5576], ["N", "8f", 0.1954, 0.2987, 0.0831], ["H", "8f", 0.0211, 0.1438, 0.1527], ["H", "8f", 0.0339, 0.125, 0.7885], ["H", "8f", 0.0433, 0.3147, 0.3852], ["H", "8f", 0.0793, 0.4569, 0.6546], ["H", "8f", 0.1034, 0.3995, 0.2408], ["H", "8f", 0.2391, 0.0475, 0.8047], ["H", "8f", 0.2411, 0.2338, 0.2145]]}}, "measured": ["The calculation began from the structure of COD 7028068 (Chen et al., Journal of the Chemical Society, Dalton Transactions, 1998, doi:10.1039/a708615f)."], "notes_on_the_results": {"notes": ["DFT reaches this structure both by itself and after a learned potential has taken the relaxation's first steps. No distortion of lower symmetry was looked for, except any that an order of spins or orbitals brings, so the crystal may be unstable against one.", "Some of its opposed spins lie within one molecule or ion, so they may only be paired there, with no long-range order.", "Its volume ends 10% smaller and its cell's b ends 9% shorter than in the measured structure from which it began. The calculation leaves out thermal and zero-point expansion.", "Through its 1 O and 4 N, Cu shares an edge with 1 Cu. That count leaves out C.", "The strongest bonds, judged by their lengths, form separate Cu₂C₈O₄N₆H₁₂ and H₂O groups, and the shortest contact between those is O–H at 1.93 Å. Between atoms other than H it is Cu–N at 2.59 Å."]}, "run_times": {"relaxation_and_ground_state": ["The learned potential PET-MAD, first guess at the structure, which DFT may not use (70 atoms): 28 s on 4 vCPUs (Intel Xeon).", "r²SCAN+rVV10 single point, 21 runs: from 3 s (70 atoms, 15 k-points, light settings) to 92 s (140 atoms, 30 k-points, spin-polarised, light settings) on 16 vCPUs, summing to 12 min.", "r²SCAN+rVV10 relaxation, 9 runs (spin-polarised): from 8 s (70 atoms, 15 k-points, 2 steps) to 2.7 min (140 atoms, 12 k-points, 13 steps) on 16 vCPUs, summing to 9.2 min.", "r²SCAN+rVV10 single point with band energies, 2 runs (140 atoms, 36 k-points, spin-polarised): 2.5 min (bands at 35 k-points) and 2.8 min (bands at 40 k-points) on 16 vCPUs (Intel Xeon).", "Together these used 7.1 vCPU-hours."]}}